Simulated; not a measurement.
{"formula": "Y3AuZn3", "space_group": "Imm2", "property": "Mössbauer parameters", "of": {"nucleus": "197Au"}, "method": {"name": "r²SCAN", "program": "dft", "known_error": "Those of linear gold(I) were 11 to 38% too small, and those of square-planar gold(III) up to 1.9 mm/s off, most of all where the measured one is near zero. These runs use the DFT code's usual PAW data, as the ground state did."}, "notes": ["The hyperfine field rests on the calculated magnetic order, leaves out its orbital and dipolar parts, which can be as large, and isn't given as a value. It has hardly been tested at this nucleus, and may be several times off.", "Spin–orbit coupling is left out, which can move the gradients at and beside Au. In our tests it moved some heavy elements' by next to nothing, and Bi's in Bi₂Se₃ by over half.", "The gradients are those of the magnetic state, whose order, uneven filling of the orbitals or slight distortion can give a site a gradient or an asymmetry that the structure's symmetry forbids.", "The line was fitted to shifts from −1.47 to +2.45 mm/s, so one outside that range may be further off."], "caution": "The crystal's structure or ground state is in some doubt; see the notes after the results.", "structure": {"cell": {"a": 3.702, "b": 4.389, "c": 19.272}, "sites": [["Y", "2a", 0, 0, 0], ["Y", "2a", 0, 0, 0.3807], ["Y", "2b", 0, 0.5, 0.1869], ["Au", "2b", 0, 0.5, 0.6246], ["Zn", "2a", 0, 0, 0.5455], ["Zn", "2a", 0, 0, 0.8273], ["Zn", "2b", 0, 0.5, 0.7581]], "relaxed_in": "r²SCAN", "starting_structure": "a calculated one from the Alexandria database"}, "values": {"sites": {"Au": {"isomer_shift_mm_per_s": null, "quadrupole_splitting_mm_per_s": 4.02, "Vzz_1e21_V_per_m2": 37.1, "asymmetry": 0.35, "Vzz_axis": "along a", "contact_hyperfine_field_T": null}}}, "ground_state": {"method": "r²SCAN", "program": "dft", "energy_above_hull_meV_per_atom": 63, "magnetic_order": "ferromagnetic", "kind_of_order_is_decided_in_this_method": false}, "notes_on_the_results": {"notes": ["The parameters are for atoms at rest. Velocities are for the γ ray of 77.3 keV. The splitting has the sign of eQVzz, for the ground level's tabulated quadrupole moment Q of +547 mb (Stone, IAEA, INDC(NDS)-0833, 2021).", "At Au the isomer shift comes out as +5.84 mm/s.", "At Au the calculation gives a contact hyperfine field of +1.0 T, counted as positive along the crystal's net spin moment.", "By Löwdin's projections in the DFT code, Au's d orbitals hold 9.62 electrons, and dxy + dx²−y² − (dxz + dyz)/2 − dz² is −0.02, with z along the axis of Vzz. These counts move charge from anions to cations, so they compare only between sites with like neighbours, and to about 0.03 electron. A positive imbalance makes Vzz more positive, but uneven p orbitals, which aren't counted, often outweigh it.", "The isomer shift is against a source in Pt, from the density at the nucleus by a straight line that is fitted to the measured shifts of 12 sites. It misses those by nearly a fifth of their range, so the shift isn't given as a value.", "The remaining notes are on the crystal's structure and ground state.", "The magnetic order is undecided, since the lowest states are too close to rank with confidence. DFT often gives a metal weak moments that the real one lacks, so this one's may not be real."]}, "run_times": {"this_property": ["r²SCAN single point with electric field gradients (7 atoms, 2,700 k-points, spin-polarised): 3.7 min on 16 vCPUs (Intel Xeon).", "r²SCAN single point with electric field gradients on a coarser k-mesh as a check (7 atoms, 1,296 k-points, spin-polarised): 8.0 min on 4 vCPUs (Intel Xeon).", "r²SCAN single point, 2 runs (7 atoms, 560 k-points, spin-polarised): 58 s to 1.8 min each on 16 vCPUs (Intel Xeon).", "Together these used 2.3 vCPU-hours."]}}